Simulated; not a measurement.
{"material": "amorphous Si₁₁As₈Te₈₁", "family": "selector and phase-change alloys", "design": {"base": "Te", "second": "As", "second_percent": 8, "third": "Si", "third_percent": 11, "fourth": null, "fourth_percent": 0}, "nominal_atomic_percent": {"As": 8.0, "Si": 11.0, "Te": 81.0}, "method": "One cell of this glass, which learned potentials quenched from the melt and DFT then relaxed. One cell's values scatter about the glass's. The melts were cooled under a load, which was chosen to bring six trial glasses near their measured densities. So fast a quench leaves more disorder than a real glass has, and the composition may really crystallise or unmix. VASP then calculated the cells in r²SCAN+rVV10 at one k-point, without spin. A cell counts as relaxed if no force is over 0.15 eV/Å. A learned potential proposes how the ions follow a strain or a field, and directions in which it slides are pinned. That can leave one cell's modulus a fifth too high. The moduli are Voigt's averages, an upper bound. Neighbours are counted within 0.4 Å of the sum of their covalent radii but not across four-membered rings, and their means are over the atoms. The mean bond length averages each kind of bond's median. The formation energy is from the elements' crystals and molecules, whose runs had their own cutoff and k-meshes, with no correction. The electrons' responses are plain r²SCAN's. The spectrum is of independent electrons on a finer mesh, with the empty bands raised by HSE06's shift. Tauc's line is fitted where α is 100,000 to 400,000 per cm. The index is at 1550 nm, from that spectrum alone. The index leaves out the defects' absorption, below the Tauc gap or under 0.25 eV in r²SCAN. A nearly gapless cell's index can be a fifth from the others'.", "check_against_measurements": {"summary": "Against measurements on chalcogenide films and glasses, this method's mean error, and its root-mean-square error in a change, were: density 3% low and 4% (32 cases, and 1 with no value); Young's modulus 14% low and 20% (32 cases); index 7% high and 11% (18 cases); dielectric constant κ 4% high and 24% (8 cases, and 2 with no value); Tauc gap 22% low and 29% (27 cases). Over amorphous materials of all sorts, they were 1% high and 2% for 50 bond lengths, and 1% high and 13% for 53 coordination numbers. Between like materials the Tauc gap did no better than predicting no change. There were too few cases to judge dielectric constant κ. No formation energy or thermal conductivity was compared.", "properties": {"density": {"bar": "met", "least_change_taken_as_resolved": "10%"}, "Young's modulus": {"bar": "missed, with an error in a change of 20%, against a bar of 13% and 44% for predicting no change", "least_change_taken_as_resolved": "22%"}, "refractive index": {"bar": "missed, with an error in a change of 11%, against a bar of 3.5% and 22% for predicting no change", "least_change_taken_as_resolved": "13%"}, "mean bond length": {"bar": "missed, with an error in a change of 2.7% among films, against a bar of 2% and 22% for predicting no change", "least_change_taken_as_resolved": "4%"}, "mean coordination number": {"bar": "missed, with an error in a change of 13% (15% among films), against a bar of 10% and 69% for predicting no change", "least_change_taken_as_resolved": "17%"}}, "failed": {"Tauc gap, between like materials": "an error in a change of 29%, against a bar of 9% and 24% for predicting no change"}}, "atoms_in_the_cell": {"As": 8, "Si": 11, "Te": 81}, "density_g_per_cm3": 5.253, "youngs_modulus_gpa": 17.689, "mean_coordination": 2.4, "mean_bond_length_angstrom": 2.694, "formation_energy_ev_per_atom": 0.083, "refractive_index": 4.349, "tauc_gap_ev": 0.652, "bulk_modulus_gpa": 13.896, "shear_modulus_gpa": 6.868, "hse06_gap_between_levels_at_gamma_ev": 0.363, "failures": ["It gave no response to a field. Its gap in r²SCAN is under 0.25 eV, which is too narrow for a finite field."], "structure_from_the_learned_potential": {"cubic_cell_side_angstrom": 15.061, "positions_angstrom": {"As": [[2.851, 11.081, 7.942], [5.175, 1.602, 12.233], [11.317, 15.015, 9.121], [8.948, 9.823, 10.667], [3.021, 14.491, 6.311], [4.761, 1.594, 4.512], [10.436, 14.424, 14.471], [3.102, 0.928, 13.412]], "Si": [[12.644, 8.724, 14.638], [14.615, 0.604, 0.53], [8.217, 3.085, 5.451], [4.717, 3.802, 5.394], [3.253, 13.986, 10.585], [13.326, 12.419, 14.187], [4.368, 10.915, 6.048], [9.554, 6.389, 14.282], [13.15, 6.4, 14.506], [8.6, 0.654, 11.762], [1.493, 12.775, 6.892]], "Te": [[2.595, 4.717, 4.413], [14.995, 3.192, 9.357], [12.401, 4.287, 4.669], [13.641, 5.776, 12.122], [9.333, 8.503, 2.733], [1.321, 2.593, 7.104], [0.085, 5.831, 0.817], [7.508, 8.479, 6.745], [4.067, 0.145, 1.153], [12.66, 14.331, 3.72], [8.832, 13.312, 12.61], [5.623, 7.119, 14.289], [0.151, 13.192, 0.65], [8.396, 14.886, 1.235], [13.522, 9.707, 1.73], [4.288, 8.684, 4.934], [0.04, 13.939, 8.621], [10.74, 1.768, 11.007], [11.773, 1.724, 7.209], [10.341, 6.205, 4.685], [0.256, 12.066, 4.842], [6.049, 7.676, 10.668], [6.904, 0.934, 5.823], [12.804, 14.184, 12.481], [9.238, 3.576, 7.721], [14.404, 5.822, 6.044], [7.042, 5.202, 8.315], [10.143, 8.9, 14.17], [13.396, 5.395, 8.513], [12.04, 8.385, 5.56], [0.991, 9.012, 7.389], [14.311, 1.029, 5.577], [12.374, 1.102, 1.583], [4.52, 13.538, 8.419], [2.466, 8.095, 13.226], [11.223, 12.163, 0.521], [5.289, 4.292, 12.297], [2.969, 8.014, 1.644], [10.215, 14.97, 5.089], [2.488, 6.508, 9.145], [7.652, 1.979, 13.69], [8.686, 13.127, 3.404], [13.771, 7.207, 2.892], [5.572, 2.302, 2.126], [4.712, 3.716, 7.942], [12.598, 9.596, 9.602], [1.782, 3.314, 14.071], [8.913, 14.125, 8.382], [6.575, 9.762, 14.595], [2.737, 1.398, 10.665], [1.63, 8.399, 4.019], [6.896, 11.14, 6.198], [6.97, 9.875, 2.287], [4.721, 13.524, 12.51], [10.462, 10.553, 4.438], [4.351, 13.003, 4.591], [7.097, 11.565, 10.035], [2.123, 10.803, 14.116], [7.608, 5.864, 0.721], [1.476, 8.669, 10.561], [13.902, 10.219, 12.989], [10.938, 11.583, 10.894], [1.262, 2.009, 1.782], [7.137, 0.766, 9.736], [11.274, 5.124, 0.533], [3.479, 11.469, 1.386], [14.514, 1.441, 13.23], [9.953, 8.889, 8.36], [2.661, 4.967, 11.741], [3.838, 5.35, 1.99], [11.317, 12.697, 6.595], [5.85, 12.989, 0.888], [11.295, 6.831, 10.973], [6.772, 4.932, 4.467], [13.765, 10.69, 6.972], [4.931, 7.882, 8.118], [9.179, 5.364, 12.015], [5.166, 10.181, 11.482], [1.152, 12.635, 10.829], [1.214, 14.992, 3.806], [9.814, 2.654, 3.573]]}}, "structure_relaxed_by_dft": {"cubic_cell_side_angstrom": 15.261, "positions_angstrom": {"As": [[2.963, 11.413, 8.204], [5.269, 1.876, 12.341], [11.456, 0.119, 9.012], [9.13, 10.201, 10.785], [2.77, 14.581, 5.878], [4.684, 1.571, 4.463], [10.495, 14.656, 14.521], [3.252, 1.007, 13.551]], "Si": [[13.074, 8.669, 14.902], [14.842, 0.438, 0.554], [8.149, 3.147, 5.281], [4.625, 3.836, 5.237], [3.24, 14.301, 10.643], [13.39, 12.536, 14.377], [4.385, 11.027, 6.285], [9.907, 6.37, 14.504], [13.576, 6.304, 14.857], [8.726, 0.764, 11.726], [1.546, 12.817, 6.9]], "Te": [[2.579, 4.931, 4.231], [15.223, 3.145, 9.442], [12.306, 4.627, 4.728], [14.072, 5.423, 12.551], [10.306, 8.092, 2.923], [1.168, 2.517, 7.125], [0.06, 5.736, 1.297], [7.744, 8.71, 6.989], [4.032, 15.163, 1.161], [12.555, 14.54, 3.671], [8.846, 13.618, 12.595], [6.126, 7.273, 14.517], [0.085, 13.205, 0.576], [8.336, 15.221, 0.856], [14.116, 9.689, 1.701], [4.169, 8.623, 5.487], [15.183, 13.916, 8.565], [10.92, 1.792, 10.984], [11.926, 1.995, 7.177], [10.124, 6.28, 5.208], [0.224, 11.862, 4.945], [6.07, 8.049, 11.211], [6.828, 1.023, 5.853], [13.02, 14.316, 12.62], [9.139, 3.818, 7.54], [14.377, 5.961, 6.159], [6.879, 5.416, 8.172], [10.536, 8.868, 14.71], [13.7, 5.476, 8.71], [12.417, 9.014, 5.866], [0.704, 9.266, 7.824], [14.175, 1.009, 5.779], [12.574, 1.09, 1.475], [4.473, 13.772, 8.506], [2.352, 7.945, 13.594], [11.19, 12.408, 0.397], [5.119, 4.539, 12.458], [3.831, 8.21, 1.64], [10.06, 15.237, 4.737], [2.457, 6.927, 9.285], [7.912, 2.16, 13.648], [8.349, 13.537, 3.103], [13.685, 7.298, 3.033], [5.573, 2.028, 2.046], [4.582, 3.879, 7.801], [12.845, 10.014, 9.956], [1.707, 3.403, 14.46], [9.014, 14.575, 8.334], [7.161, 9.73, 0.341], [2.812, 1.552, 10.855], [2.107, 8.843, 3.666], [6.895, 11.35, 6.7], [7.563, 9.02, 2.912], [4.496, 13.813, 12.739], [10.623, 10.731, 4.563], [4.323, 12.877, 4.552], [7.308, 11.887, 10.039], [2.878, 10.784, 13.739], [7.907, 5.663, 0.602], [1.277, 8.719, 11.044], [14.107, 10.331, 13.261], [11.062, 12.009, 11.048], [1.32, 1.657, 1.894], [7.205, 0.96, 9.755], [11.595, 4.963, 0.429], [3.55, 11.533, 1.062], [14.798, 1.268, 13.431], [10.17, 9.194, 8.493], [2.386, 4.939, 12.192], [3.814, 5.389, 1.799], [11.184, 12.966, 6.362], [6.034, 13.049, 0.71], [11.986, 6.939, 11.46], [6.669, 4.939, 4.27], [13.691, 11.025, 7.417], [4.905, 8.125, 8.669], [9.639, 5.658, 12.091], [5.398, 10.677, 11.866], [1.142, 12.943, 10.88], [0.894, 14.462, 3.872], [9.718, 2.644, 3.373]]}}, "run_times": ["melt and quench on a learned NEP in LAMMPS, and an anneal on PET-MAD-S 1.6, 6 runs (100 atoms): 785 to 2,412 s each on 4 vCPUs (AMD EPYC).", "r²SCAN+rVV10 relaxation in VASP, 6 runs (100 atoms): 1,087 to 3,372 s each on 16 vCPUs (AMD EPYC).", "a step, with no result, 4 runs: 130 to 13,209 s each on 16 vCPUs (AMD EPYC).", "r²SCAN+rVV10 elastic constants in VASP, 6 runs (100 atoms): 1,066 to 2,605 s each on 16 vCPUs (AMD EPYC, Intel Xeon).", "HSE06 levels in VASP, 4 runs (100 atoms): 177 to 293 s each on 16 vCPUs (AMD EPYC, Intel Xeon).", "r²SCAN optical spectrum in VASP, 4 runs (100 atoms): 564 to 883 s each on 16 vCPUs (AMD EPYC, Intel Xeon)."]}